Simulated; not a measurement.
{"formula": "Ta3VSe8", "space_group": "R-3m", "property": "altermagnetism and spin splitting", "method": {"name": "r²SCAN+rVV10", "program": "dft", "known_error": "Its classing of a given order agreed with a second analysis for all 137 antiferromagnets in our tests, so it is as sure as the calculated order and structure."}, "notes": ["These values belong to the calculated collinear order, which may well not be the real one, and another order would have others.", "The values leave out spin–orbit coupling.", "The remaining notes are on the crystal's structure and ground state.", "Without a U, r²SCAN+rVV10 can turn an insulating sulfide or selenide with moments into a metal, as r²SCAN did GaV₄S₈ in our tests, though most such metals had no gap in HSE06 either.", "r²SCAN+rVV10 can give a metal moments that are too large, or that the real one lacks, and can choose the wrong order."], "caution": "The crystal's structure or ground state is in some doubt; see the notes after the results.", "values": {"is_altermagnet": false, "largest_spin_moment_within_a_sphere_μB": 1.87}, "structure": {"cell": {"a": 7.005, "c": 19.15}, "sites": [["Ta", "9d", 0.5, 0, 0.5], ["V", "3b", 0, 0, 0.5], ["Se", "6c", 0, 0, 0.2514], ["Se", "18h", 0.1654, 0.8346, 0.5829]], "relaxed_in": "r²SCAN+rVV10", "starting_structure": "a calculated one from the Alexandria database"}, "ground_state": {"method": "r²SCAN+rVV10", "program": "dft", "energy_above_hull_meV_per_atom": 11, "magnetic_order": "antiferromagnetic"}, "notes_on_the_results": {"notes": ["In the calculated order, spins are opposed in 2/3 of the V–V pairs at 7.01 Å and in 1/3 at 7.56 Å. The real crystal's pattern can be another.", "It isn't an altermagnet, since a translation takes one spin's atoms to the other's, which makes the two spins' bands the same at every k-point. None of the orders that were searched is one.", "The remaining notes are on the crystal's structure and ground state.", "The crystal's relaxation began in space group C2/m with 12 atoms in the primitive cell, and ended within 0.03 Å of the higher symmetry of space group R-3m.", "A non-collinear magnetic order, of which none was calculated, is likely to be lower."]}}